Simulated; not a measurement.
{"formula": "C5H5N5O2", "space_group": "P-1", "property": "band gap", "method": {"name": "HSE06, without phonons or spin–orbit coupling, but for the values that name the coupling", "program": "dft", "known_error": ""}, "notes": ["HSE06's band edges were sought on its k-mesh, at points where the ground state's bands lie at or near their edges, and where its own levels pointed to a narrower gap. So a place that symmetry doesn't fix is usually taken from those bands, and is only rough.", "Coordinates of k are in the reciprocal axes of the conventional cell."], "structure": {"cell": {"a": 6.8, "b": 9.769, "c": 11.284, "alpha": 89.65, "beta": 71.18, "gamma": 69.4}, "sites": [["C", "2i", 0.201, 0.3376, 0.0712], ["C", "2i", 0.2334, 0.8336, 0.3461], ["C", "2i", 0.2257, 0.1235, 0.9285], ["C", "2i", 0.238, 0.6205, 0.482], ["C", "2i", 0.2358, 0.0829, 0.116], ["C", "2i", 0.2567, 0.9756, 0.9449], ["C", "2i", 0.2632, 0.474, 0.4539], ["C", "2i", 0.2668, 0.58, 0.2871], ["C", "2i", 0.2695, 0.3614, 0.534], ["C", "2i", 0.2789, 0.8612, 0.859], ["H", "2i", 0.0427, 0.4193, 0.0725], ["H", "2i", 0.0739, 0.9158, 0.4037], ["H", "2i", 0.2143, 0.3434, 0.1645], ["H", "2i", 0.2307, 0.1046, 0.211], ["H", "2i", 0.2521, 0.8391, 0.2468], ["H", "2i", 0.2452, 0.3732, 0.6338], ["H", "2i", 0.2667, 0.8717, 0.7657], ["H", "2i", 0.2741, 0.6013, 0.192], ["H", "2i", 0.3372, 0.3584, 0.0012], ["H", "2i", 0.3677, 0.8539, 0.3659], ["O", "2i", 0.185, 0.8249, 0.6018], ["O", "2i", 0.1873, 0.3271, 0.8264], ["O", "2i", 0.2109, 0.6195, 0.6859], ["O", "2i", 0.2177, 0.1226, 0.7308], ["N", "2i", 0.2098, 0.692, 0.5947], ["N", "2i", 0.2092, 0.1947, 0.8241], ["N", "2i", 0.2135, 0.1896, 0.0405], ["N", "2i", 0.242, 0.6858, 0.3721], ["N", "2i", 0.2624, 0.9538, 0.0634], ["N", "2i", 0.2802, 0.4524, 0.3313], ["N", "2i", 0.2917, 0.2338, 0.4847], ["N", "2i", 0.2956, 0.7344, 0.9011], ["N", "2i", 0.3098, 0.6259, 0.9396], ["N", "2i", 0.3113, 0.1247, 0.4401]], "relaxed_in": "r²SCAN+rVV10", "starting_structure": "a measured one from the Crystallography Open Database"}, "values": {"band_gap_eV": 2.4, "gap_type": "indirect", "valence_top_at": "zone-boundary point k = (0, 0.5, 0)", "conduction_bottom_at": "zone-boundary point k = (0.5, 0.5, 0.5)", "least_direct_gap_eV": 2.44, "least_direct_gap_at": "near k = (0.27, 0.51, 0.22)", "band_gap_with_spin_orbit_eV": 2.4}, "ground_state": {"method": "r²SCAN+rVV10", "program": "dft", "energy_above_hull_meV_per_atom": 483, "band_gap_eV": 1.79, "magnetic_order": "none"}, "notes_on_the_results": {"notes": ["Spin–orbit coupling doesn't change the gap in r²SCAN on this structure, and so is taken not to change HSE06's.", "The remaining notes are on the crystal's structure and ground state.", "Its volume ends 7% smaller than in the measured structure from which it began. The calculation leaves out thermal and zero-point expansion."]}, "run_times": {"this_property": ["HSE06 single point with band energies (68 atoms, 16 k-points, bands at 5 k-points): 52 s on 32 vCPUs (Intel Xeon).", "r²SCAN single point, 2 runs (68 atoms): 10 s (16 k-points) and 16 s (72 k-points) on 16 vCPUs (AMD EPYC).", "r²SCAN single point with band energies, 3 runs (68 atoms, 16 k-points): from 11 s (bands at 15 k-points) to 24 s (bands at 78 k-points) on 16 vCPUs (AMD EPYC), summing to 51 s.", "r²SCAN+SOC single point with band energies (68 atoms, 16 k-points, with a search for the band edges over many further k-points): 32 s on 16 vCPUs (AMD EPYC).", "Together these used 57 vCPU-minutes.", "Of these, the runs added for a study of the band edges with spin–orbit coupling (methods run: r²SCAN, r²SCAN+SOC) used 29 vCPU-minutes.", "A calculation may also rest on runs that weren't added for it."]}}